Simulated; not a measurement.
{"material": "amorphous B₇₀N₃₀ at 2.230 g/cm³", "family": "covalent amorphous films", "design": {"base": "B", "second": "N", "second_percent": 30, "third": null, "third_percent": 0, "fourth": null, "fourth_percent": 0, "packing": 72}, "nominal_atomic_percent": {"B": 70.0, "N": 30.0}, "method": "Learned potentials (NEPs) cooled 6 melts of about 100 atoms (starting temperature 3600 to 4100 K) at 7.9 to 8.9 K/ps, at the design's density. Of several coolings of each, the amorphous one of lowest energy was annealed by the learned potential PET-MAD. The amorphous ones were 4 from NEP89. r²SCAN+rVV10 then relaxed each glass's atoms at 0 K. Springs hindered gas molecules from forming while it was hot, and where there is Si they also hinder any O from bonding to C or H. The density is an input. So fast a quench leaves far more dangling bonds than a real film has, and the composition may really crystallise or unmix. VASP then calculated the cells in r²SCAN+rVV10 at one k-point, without spin. A cell counts as relaxed if no force is over 0.15 eV/Å. A learned potential proposes how the ions follow a strain or a field, and directions in which it slides are pinned. That can leave one cell's modulus a fifth too high. The moduli are Voigt's averages, an upper bound. Neighbours are counted within 0.4 Å of the sum of their covalent radii but not across four-membered rings, and their means are over the atoms other than hydrogen. The mean bond length averages each kind of bond's median, and leaves out bonds to hydrogen. The formation energy is from the elements' crystals and molecules, whose runs had their own cutoff and k-meshes, with no correction. The electrons' responses are plain r²SCAN's. The spectrum is of independent electrons on a finer mesh, with the empty bands raised by HSE06's shift. The index is at 633 nm, from ε∞ in a finite field, with that spectrum's dispersion. A defect's absorption can pull a cell's index below √ε∞.", "check_against_measurements": {"summary": "Against measurements on deposited films, at their measured densities, this method's mean error, and its root-mean-square error in a change, were: Young's modulus 15% high and 31% (9 cases, and 4 with no value); index 31% high and 76% (10 cases, and 7 with no value); dielectric constant κ 4% low and 23% (13 cases, and 1 with no value). Over amorphous materials of all sorts, they were 1% high and 2% for 50 bond lengths, and 1% high and 13% for 53 coordination numbers. The index did no better than predicting no change. No formation energy or thermal conductivity was compared.", "properties": {"Young's modulus": {"bar": "missed, with an error in a change of 31%, against a bar of 22% and 143% for predicting no change", "least_change_taken_as_resolved": "37%"}, "dielectric constant κ": {"bar": "missed, with an error in a change of 23%, against a bar of 15% and 40% for predicting no change", "least_change_taken_as_resolved": "27%"}, "mean bond length": {"bar": "missed, with an error in a change of 2.7% among films, against a bar of 2% and 22% for predicting no change", "least_change_taken_as_resolved": "4%"}, "mean coordination number": {"bar": "missed, with an error in a change of 13% (15% among films), against a bar of 10% and 69% for predicting no change", "least_change_taken_as_resolved": "17%"}}, "failed": {"refractive index": "an error in a change of 76%, against a bar of 3.5% and 18% for predicting no change"}}, "density_g_per_cm3": {"mean": 2.23, "standard_error": 0.0, "cells": 4}, "youngs_modulus_gpa": {"mean": 234.726, "standard_error": 12.552, "cells": 4}, "mean_coordination": {"mean": 4.045, "standard_error": 0.051, "cells": 4}, "mean_bond_length_angstrom": {"mean": 1.635, "standard_error": 0.004, "cells": 4}, "formation_energy_ev_per_atom": {"mean": -0.421, "standard_error": 0.012, "cells": 4}, "pressure_gpa": {"mean": -1.583, "standard_error": 1.511, "cells": 4}, "reuss_lower_bound_on_youngs_modulus_gpa": 204.437, "neighbours": {"B": {"B": {"number": 3.1, "median_distance_angstrom": 1.785}, "N": {"number": 1.339, "median_distance_angstrom": 1.463}}, "N": {"B": {"number": 3.125, "median_distance_angstrom": 1.463}}}, "notes_on_the_results": {"remarks": ["2 of the 6 melts ended with crystallites or stacked layers, and are left out.", "Cell 1 gave no response to a field. Its ε∞ was very uneven or far too large, as a level in the gap can make it, and is left out.", "Cell 3 gave no response to a field. Its ε∞ was very uneven or far too large, as a level in the gap can make it, and is left out.", "HSE06's highest filled and lowest empty levels at Γ, which may be a defect's, lie 0.88, 1.46, 1.07 eV apart in the cells. It puts the six levels on each side of the gap 0.60 eV further apart, on average, than r²SCAN does."]}, "run_times": ["melt and quenches on learned NEPs in LAMMPS, and an anneal on PET-MAD-S 1.6, 6 runs (100 atoms): 4,762 to 5,986 s each on 4 vCPUs (AMD EPYC).", "r²SCAN+rVV10 relaxation in VASP, 4 runs (100 atoms): 394 to 806 s each on 16 vCPUs (AMD EPYC, Intel Xeon).", "r²SCAN response to a field in VASP, 3 runs (100 atoms): 722 to 1,315 s each on 16 vCPUs (AMD EPYC, Intel Xeon).", "r²SCAN+rVV10 force constants in VASP, 3 runs (100 atoms): 449 to 705 s each on 16 vCPUs (AMD EPYC).", "r²SCAN+rVV10 elastic constants in VASP, 4 runs (100 atoms): 981 to 1,826 s each on 16 vCPUs (AMD EPYC).", "HSE06 levels in VASP, 3 runs (100 atoms): 64 to 85 s each on 16 vCPUs (AMD EPYC).", "r²SCAN optical spectrum in VASP, 3 runs (100 atoms): 141 to 306 s each on 16 vCPUs (AMD EPYC, Intel Xeon)."]}